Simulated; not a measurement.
{"formula": "AcSc(BO3)2", "space_group": "R-3", "property": "spin–orbit splittings at the band edges", "method": {"name": "r²SCAN with spin–orbit coupling", "program": "dft", "known_error": "In our tests on 11 semiconductors with no atom heavier than tellurium, r²SCAN's split-off energies were typically 5% under the measured ones (in Carrier and Wei, arXiv:cond-mat/0403409), while its gaps are usually too narrow, and its spin splittings have had only one test against measurement (Sakano et al., arXiv:1205.3005)."}, "notes": ["The bands, and so the gap, were made self-consistent with spin–orbit coupling, with no atom moved.", "The crystal has an inversion, which with time reversal keeps every level twofold, so no band's spins are split.", "Coordinates of k are in the reciprocal axes of the conventional cell.", "The remaining notes are on the crystal's structure and ground state.", "The gap in r²SCAN is typically 20 to 30% too narrow, by our tests."], "values": {"r²SCAN_gap_without_the_coupling_eV": 5.46, "r²SCAN_gap_with_the_coupling_eV": 5.44, "valence_top_at": "Γ", "conduction_bottom_at": "zone-boundary point k = (0, 0.5, 1)", "valence_spin_splitting_meV": 0, "valence_spin_splitting_coefficient_α_eV_Å": 0, "conduction_spin_splitting_meV": 0, "conduction_spin_splitting_coefficient_α_eV_Å": 0}, "structure": {"cell": {"a": 5.047, "c": 16.703}, "sites": [["Sc", "3a", 0, 0, 0], ["Ac", "3b", 0, 0, 0.5], ["B", "6c", 0, 0, 0.2598], ["O", "18f", 0.036, 0.4295, 0.4093]], "relaxed_in": "r²SCAN", "starting_structure": "a calculated one from the Alexandria database"}, "ground_state": {"method": "r²SCAN", "program": "dft", "energy_above_hull_meV_per_atom": 9, "magnetic_order": "none"}, "notes_on_the_results": {"notes": ["Without the coupling, neither edge is a threefold level that lies clear of the other bands, so no split-off energy is given."]}, "run_times": {"this_property": ["r²SCAN+SOC single point with band energies (10 atoms, 81 k-points, with a search for the band edges over many further k-points): 42 s on 16 vCPUs (Intel Xeon)."]}}